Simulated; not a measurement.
{"formula": "Sr3TaAs3O", "space_group": "Pnma", "property": "refractive index and optical absorption", "method": {"name": "r²SCAN+rVV10 by independent particles, moved to HSE06's gap, without excitons, local fields, phonons or spin–orbit coupling", "program": "dft", "known_error": "In our tests on 54 crystals with direct gaps over 1.2 eV, it missed the refractive index measured below the gap by 3% on average, while Abbe numbers were about a quarter too high, and absorption near the edge was often only half the measured."}, "notes": ["The onsets share the error of HSE06's gap. In our tests on 150 semiconductors to which it gave 1 to 4 eV, HSE06 missed the measured gap by 0.3 eV on average, and was up to about 1 eV too narrow in ionic ones.", "Coordinates of k are in the reciprocal axes of the conventional cell.", "The remaining notes are on the crystal's structure and ground state.", "The gap in r²SCAN+rVV10 is typically 20 to 30% too narrow, by our tests."], "caution": "Some of these results are doubtful; see the notes after them.", "structure": {"cell": {"a": 6.392, "b": 10.68, "c": 12.94}, "sites": [["Sr", "4c", 0.2321, 0.25, 0.1287], ["Sr", "8d", 0.2471, 0.5436, 0.3717], ["Ta", "4c", 0.1584, 0.25, 0.5488], ["As", "4c", 0.2366, 0.25, 0.3642], ["As", "8d", 0.2378, 0.5481, 0.1238], ["O", "4c", 0.3657, 0.25, 0.9456]], "relaxed_in": "r²SCAN+rVV10", "starting_structure": "a measured one from the Crystallography Open Database"}, "values": {"refractive_index_at_long_wavelengths": 2.69, "electronic_permittivity": 7.22, "refractive_index_at_589_nm": 3.38, "refractive_index_at_589_nm_by_polarisation": {"along a": 2.78, "along b": 3.6, "along c": 3.68}, "birefringence_at_long_wavelengths": 0.383, "birefringence_at_589_nm": 0.897, "abbe_number": null, "onset_of_direct_absorption_at_1_per_μm_eV": 2.01, "onset_above_band_gap_eV": 0.16, "onset_of_direct_absorption_at_10_per_μm_eV": 2.28, "direct_absorption_at_589_nm_per_μm": 2.1, "efficiency_of_an_ideal_solar_cell_0.5_μm_thick_by_direct_absorption_percent": 20.9}, "ground_state": {"method": "r²SCAN+rVV10", "program": "dft", "energy_above_hull_meV_per_atom": 0, "magnetic_order": "none"}, "notes_on_the_results": {"notes": ["Every transition is moved up by 0.31 eV, which makes the least direct gap 1.90 eV, as in HSE06. The band gap in HSE06 is 1.85 eV, and without phonons nothing is absorbed between the two.", "The transition across r²SCAN+rVV10's least direct gap, at a point near k = (0, 0.31, 0.1), is weak: its Kane energy 2|p|²/m is 0.09 eV, as a mean over polarisations (0.00 along a, 0.10 along b and 0.18 along c). The first transition at that point whose mean Kane energy is 1 eV or more lies 0.39 eV higher.", "Some polarisation reaches 1 per μm at 1.96 eV, and at 2.16 eV all of them do, a spread of 0.20 eV. By axis, it is first reached at 2.04 eV along a, 2.16 eV along b and 1.96 eV along c.", "Up to 9 eV, the mean ε₂, smoothed, has peaks of 7.8 at 3.4 eV, 7.5 at 4.6 eV and 5.9 at 5.9 eV.", "Light of 589 nm lies above the direct gap, so the index there is the real part of a complex one, which we haven't tested and which can change fast with the wavelength. The mean index rises by 0.3578 from 656 to 486 nm, for an Abbe number of 6.7, which doesn't count, since the crystal absorbs at or near those wavelengths.", "Sunlight (AM1.5G) offers 18.2 mA/cm² above the band gap of 1.85 eV, of which a film 500 nm thick on a mirror, with no reflection at its front, absorbs 14.7. With only the radiative loss of a perfect absorber with that gap, a film's efficiency would be 20.9%."]}, "run_times": {"this_property": ["HSE06 single point with band energies (32 atoms, 8 k-points, bands at 7 k-points): 74 s on 32 vCPUs (AMD EPYC).", "r²SCAN+rVV10 single point with independent-particle optics, 2 runs (32 atoms, 24 k-points): 45 s (1 k-point for the optics, 138 empty bands) and 16 min (237 empty bands) on 16 vCPUs (AMD EPYC).", "Together these used 5.1 vCPU-hours."]}}